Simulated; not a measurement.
{"formula": "Sr4N2S", "space_group": "Cmcm", "property": "Seebeck coefficient against doping and temperature", "of": {"carriers": "holes"}, "method": {"name": "Boltzmann equation at a constant relaxation time, on HSE06's bands with spin–orbit coupling, as our own script fitted them to its levels and r²SCAN's", "program": "The DFT code and BoltzTraP2 26.3.1", "known_error": "In our tests on 16 doped crystals with gaps under 1 eV in r²SCAN, it missed 66 measured coefficients by 20 μV/K in the median, and nine in ten by under 70. Our checks add no k-points between the lines that a note describes, so a value can occasionally be off by several times what they show, above all where many bands cross near an edge, as in a supercell."}, "notes": ["Each mass is that of one parabolic band with as many holes and the same conductivity or Seebeck coefficient.", "The values without an axis are for grains of all orientations side by side.", "While one sign of carrier conducts, the coefficient depends on how the relaxation time changes with energy, and not on its length. The second set of values has scattering in proportion to the density of states, which in doped crystals missed measurements by more, nearly always falling short, and sometimes had the wrong sign.", "The highest power factor is sought among the dopings of 10¹⁷ to 10²¹ per cm³ that give the coefficient the carriers' own sign, and leave the Fermi level within 0.5 eV of the gap.", "Doping only moves the Fermi level in the static crystal's bands, which is crude at 10²¹ per cm³. Phonon drag and polarons are left out, and whether the crystal can be so doped or so heated isn't calculated."], "values": {"net_doping_per_cm3": [1e+18, 1e+19, 1e+20, 1e+21], "seebeck_coefficient_microvolt_per_K": {"300 K": [549, 352, 166, 55], "600 K": [651, 453, 261, 110], "900 K": [718, 526, 331, 156]}, "seebeck_coefficient_with_scattering_by_density_of_states_microvolt_per_K": {"300 K": [497, 300, 116, -7], "600 K": [581, 383, 189, 22], "900 K": [574, 447, 251, 68]}, "seebeck_coefficient_by_axis_microvolt_per_K": {"a": {"300 K": [550, 353, 166, 49], "600 K": [646, 448, 255, 97], "900 K": [711, 516, 320, 142]}, "b": {"300 K": [556, 359, 176, 73], "600 K": [673, 476, 284, 137], "900 K": [740, 551, 356, 180]}, "c": {"300 K": [null, null, null, 52], "600 K": [null, null, null, 136], "900 K": [715, 540, 348, 192]}}, "conductivity_over_relaxation_time_1e18_per_ohm_m_s": {"300 K": [0.023, 0.23, 2.2, 13], "600 K": [0.017, 0.17, 1.6, 11], "900 K": [0.011, 0.11, 1.0, 7.9]}, "conductivity_over_relaxation_time_by_axis_1e18_per_ohm_m_s": {"a": {"300 K": [0.048, 0.48, 4.6, 28], "600 K": [0.035, 0.35, 3.3, 22], "900 K": [0.022, 0.22, 2.1, 15]}, "b": {"300 K": [0.012, 0.12, 1.2, 9.0], "600 K": [0.01, 0.1, 0.98, 7.8], "900 K": [0.0073, 0.073, 0.71, 6.0]}, "c": {"300 K": [null, null, null, 2.5], "600 K": [null, null, null, 2.7], "900 K": [0.0031, 0.03, 0.29, 2.3]}}, "undoped_seebeck_coefficient_microvolt_per_K": {"900 K": -568}, "undoped_seebeck_coefficient_with_scattering_by_density_of_states_microvolt_per_K": {"900 K": -735}, "undoped_seebeck_coefficient_by_axis_microvolt_per_K": {"a": {"900 K": -350}, "b": {"900 K": -631}, "c": {"900 K": -750}}, "undoped_conductivity_over_relaxation_time_1e18_per_ohm_m_s": {"900 K": 0.0018}, "undoped_conductivity_over_relaxation_time_by_axis_1e18_per_ohm_m_s": {"a": {"900 K": 0.002}, "b": {"900 K": 0.0017}, "c": {"900 K": 0.0018}}, "undoped_carriers_of_each_sign_per_cm3": {"900 K": 2.3e+16}, "fermi_level_below_the_valence_band_top_eV": {"300 K": [-0.1, -0.04, 0.03, 0.18], "600 K": [-0.27, -0.15, -0.02, 0.14], "900 K": [-0.48, -0.3, -0.12, 0.08]}, "conductivity_mass_in_electron_masses": {"300 K": [1.2, 1.2, 1.3, 2.1], "600 K": [1.7, 1.7, 1.8, 2.6], "900 K": [2.6, 2.6, 2.7, 3.6]}, "seebeck_mass_in_electron_masses": {"300 K": [1.5, 1.5, 1.5, 1.9], "600 K": [1.7, 1.7, 1.7, 2.0], "900 K": [2.0, 2.0, 2.0, 2.2]}, "highest_power_factor_over_relaxation_time_1e10_W_per_m_K2_s": {"300 K": 6.0, "600 K": 14, "900 K": 19}, "doping_at_that_power_factor_per_cm3": {"300 K": 1e+20, "600 K": 4e+20, "900 K": 8e+20}, "seebeck_coefficient_at_that_power_factor_microvolt_per_K": {"300 K": 152, "600 K": 153, "900 K": 172}, "gap_of_these_bands_eV": 1.32}, "structure": {"cell": {"a": 3.93, "b": 12.969, "c": 12.75}, "sites": [["Sr", "4a", 0, 0, 0], ["Sr", "4c", 0, 0.4435, 0.25], ["Sr", "8f", 0, 0.2666, 0.6059], ["N", "8f", 0, 0.3625, 0.0683], ["S", "4c", 0, 0.1082, 0.25]], "relaxed_in": "r²SCAN", "starting_structure": "a calculated one from the Alexandria database"}, "ground_state": {"method": "r²SCAN", "program": "dft", "energy_above_hull_meV_per_atom": 28, "magnetic_order": "none"}, "notes_on_the_results": {"notes": ["The bands are r²SCAN's, corrected by a fit to HSE06's own levels at 37 k-points. Near the edges the fit misses a point that is left out of it by about 5 meV, on average.", "The bands have a gap of 1.32 eV, against a gap of 0.86 eV in r²SCAN with spin–orbit coupling.", "The sums count the calculated bands' states within 1.2 eV of the band edges, with BoltzTraP2's limit on the Fermi function's argument (fd._FD_XMAX) set to 60. For the second set, our script finds the mean squared velocity at each energy in bins of 0.005 meV, on up to eight randomly shifted k-meshes.", "BoltzTraP2 interpolated the bands from 294 k-points that symmetry leaves distinct, and misses further points near the edges by about 1 meV. The crystal's lattice planes lie up to 12.7 Å apart, so each k-point near a band edge was put on a line of 12 across the zone, at right angles to those planes. As a check, the sums were repeated with lines of half as many, and with a Fourier series that is smoother from one line to the next, each time with other random shifts. That changes the given tables of Seebeck coefficients and conductivities by 5% or less, with a coefficient's size taken as at least 86 μV/K and at most 500. Any that it changes by over 5%, or doesn't give, is null, as is an axis's coefficient wherever its conductivity is. So is any mass or power factor that rests on one, or itself changes by over 10%, or whose best doping isn't settled.", "At 900 K and light doping, the undoped crystal's own electrons and holes shrink the second set's values. Those values then hang on the gap.", "The undoped values hang on the gap, and the coefficient above all on the assumption that electrons and holes have the same relaxation time. At 900 K they hold only for a perfect crystal, since a real one's defects can outnumber so few carriers. At 300 and 600 K so few carriers cross the gap that they aren't given.", "The remaining notes are on the crystal's structure and ground state.", "At its size, the gap in r²SCAN is typically 20 to 40% too narrow, by our tests, and can be under half the real one."]}, "run_times": {"this_property": ["r²SCAN+SOC single point with band energies, 6 runs (14 atoms, 80 k-points): from 12 s (bands at 5 k-points) to 44 s (bands at 84 k-points) on 16 vCPUs, summing to 2.0 min.", "Gaussian-process model of a hybrid's correction to the bands, 3 runs: 1 to 2 s each on 4 vCPUs (AMD EPYC), summing to 5 s.", "HSE06+SOC single point with band energies, 2 runs (14 atoms, 12 k-points, light settings): 81 s (bands at 13 k-points) and 1.7 min (bands at 18 k-points) on 16 vCPUs (AMD EPYC).", "r²SCAN+SOC single point with band energies, 2 runs (14 atoms, 80 k-points): 87 s (bands at 90 k-points) and 1.7 min (bands at 91 k-points) on 16 vCPUs (Intel Xeon).", "BoltzTraP2, band interpolation and Boltzmann transport, 3 runs (14 atoms, 12 bands): from 12 s (204 irreducible k-points) to 13 s (294 irreducible k-points) on 4 vCPUs (AMD EPYC), summing to 37 s.", "Together these used 2.2 vCPU-hours."]}}